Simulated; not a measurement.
{"formula": "V4CuGaC2", "space_group": "P-6m2", "property": "plasma frequency and Fermi velocity", "method": {"name": "r²SCAN", "program": "The DFT code and BoltzTraP2 26.3.1", "known_error": "In our tests on 28 metals, its plasma frequencies missed the measured ones by 13% in the median and were mostly too high, most of all in the magnets Fe and FeSn, at 1.7 and 2.6 times the measured."}, "notes": ["BoltzTraP2 interpolated the bands from 510 irreducible k-points. The sums over the Fermi surface are at 300 K, without spin–orbit coupling. The plasma frequency is Drude's, unscreened. All electrons are taken to have one mean free path λ, which isn't calculated. Correlations that make electrons heavier are left out."], "values": {"plasma_frequency_eV": 2.99, "rms_fermi_velocity_1e5_m_per_s": 2.56, "resistivity_times_mean_free_path_1e-16_ohm_m2": 15.1, "lowest_plasma_frequency_eV": 1.91, "highest_plasma_frequency_eV": 3.4, "resistivity_times_mean_free_path_along_best_axis_1e-16_ohm_m2": 11.4, "resistivity_times_mean_free_path_along_worst_axis_1e-16_ohm_m2": 42.3}, "structure": {"cell": {"a": 2.892, "c": 12.738}, "sites": [["V", "2g", 0, 0, 0.3343], ["V", "2h", "1/3", "2/3", 0.161], ["Cu", "1a", 0, 0, 0], ["Ga", "1d", "1/3", "2/3", 0.5], ["C", "2i", "2/3", "1/3", 0.2464]], "relaxed_in": "r²SCAN", "starting_structure": "a calculated one from the Open Quantum Materials Database"}, "ground_state": {"method": "r²SCAN", "program": "dft", "energy_above_hull_meV_per_atom": 78, "magnetic_order": "none"}, "notes_on_the_results": {"notes": ["The plasma frequency is 3.40 eV in the ab plane and 1.91 along c, with a root mean square of 2.99. On their own k-mesh, these sums have 0.60 states per eV and atom at the Fermi level.", "The resistivity times λ is 11.4 × 10⁻¹⁶ Ω m² in the ab plane and 42.3 along c, with a harmonic mean of 15.1."]}, "run_times": {"this_property": ["r²SCAN single point with band energies, 2 runs (8 atoms, 588 k-points): 16 s (bands at 90 k-points) and 26 s (bands at 224 k-points) on 4 vCPUs (AMD EPYC).", "r²SCAN single point with band energies, 3 runs (8 atoms, 588 k-points): from 8 s (bands at 320 k-points) to 13 s (bands at 510 k-points) on 16 vCPUs (AMD EPYC), summing to 33 s.", "BoltzTraP2, band interpolation and Boltzmann transport, 3 runs (8 atoms, 7 bands): from 5 s (90 irreducible k-points) to 7 s (510 irreducible k-points) on 4 vCPUs (AMD EPYC), summing to 17 s.", "Together these used 13 vCPU-minutes."]}}